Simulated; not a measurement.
{"material": "amorphous SiO₂/largely crystalline HfO₂ with an oxide layer of 50% Mo and 50% Y", "family": "dipole layers between amorphous silica and largely crystalline hafnia", "design": {"dopant": "Y", "codopant": "Mo", "share": 50}, "added_cations_1e14_per_cm2": {"Mo": 3.63, "Y": 3.63}, "method": "Learned potentials made this structure. NEP89 quenched the two films, and PET-MAD relaxed them, and then, with every mass set to 25 u, melted the middle of the stack at 5000 K, held it at 3200 K for 4.5 ps, cooled it to 1400 K in 9 ps and then to 100 K, and relaxed it. r²SCAN at 500 eV (PAW, Γ point, dipole correction) then relaxed it for up to 12 steps, towards 0.12 eV/Å. Atoms tagged 0 stayed where the potentials put them, and those tagged 2 moved as one body. The undoped stacks' and crystalline oxides' values were calculated beforehand in the DFT code, with the same PAW files. A threshold shift is the vacuum step of a blank, which is the same stack with a layer of HfO₂, less this stack's.", "check_against_measurements": "This method missed its check: for six elements, differences between mean shifts were 0.32 V off, where 0.25 was allowed and predicting no change gives 0.44. That supports a large change's direction, and not its size. The other quantities are unchecked. No measured shift was compared for Mo. Measured with Y alone, in other stacks: −0.14 V for 0.1 nm of its oxide, and −0.22 V for 0.7 nm (Zheng et al., IEEE Transactions on Electron Devices, 2022).", "limits": "There is no silicon channel, gate metal or fixed charge, and the layer was put at the interface by hand. The potentials have no explicit long-range electrostatics. PET-MAD's energies favour large dipoles more than r²SCAN's do, so it probably exaggerates differences between layers. The slab's free faces can set its gap. The melt's height is fixed by an assumed volume for each oxide, which the added thickness mostly repeats.", "note": "This is one small glass. Its step scatters from glass to glass by 0.6 to 1.2 V, depending on the layer, so only the mean of many is a prediction. A state's shares are as the DFT code divides it among the atoms, and another division would give other shares.", "zero_of_the_shifts": "The blank only adds HfO₂ to HfO₂, which should shift nothing, yet its vacuum step lies 0.26 ± 0.05 V from that of the stack with no layer, for an unknown cause. So the zero of these shifts is unsure by about that much, and those from the blank were mostly more negative than the measured ones. This layer's mean shift is negative from the blank and positive from the stack with no layer, so the calculation doesn't show which way it moves a threshold.", "threshold_shift_of_all_cells_V": {"mean": -0.226, "standard_error": 0.074, "cells": 128, "mean_from_the_stack_with_no_layer": 0.039}, "r2SCAN": {"vacuum_step_hafnia_less_silica_eV": -0.091, "slab_gap_eV": 1.8, "highest_filled_state_shares": {"Si": 0.0, "O": 0.95, "Hf": 0.05, "Mo": 0.0, "Y": 0.0}, "lowest_empty_state_shares": {"Si": 0.0, "O": 0.33, "Hf": 0.03, "Mo": 0.62, "Y": 0.01}, "threshold_shift_V": -0.305, "largest_force_left_eV_per_angstrom": 0.469, "dopants": {"Mo": {"effective_coordination_number": 4.16, "oxygen_bond_angstrom": 1.814, "share_of_its_oxygens_on_Si": 0.2, "share_of_its_oxygens_on_Hf": 0.45}, "Y": {"effective_coordination_number": 5.32, "oxygen_bond_angstrom": 2.261, "share_of_its_oxygens_on_Si": 0.29, "share_of_its_oxygens_on_Hf": 0.52}}, "Si_O_Si_bridges": 42, "oxygens_on_one_Si": 12, "O_O_bonds": 0}, "structure_from_the_learned_potentials": {"cell_angstrom": [10.5, 10.5, 31.0], "elements": "Si O O Si Si Si Si O O Si Si O Si O O O O O O Si O O Si O O O O Si O Si O Si O O O O O O Si O O O Si O Si O Si Si O Si O Si Si O O Si O O O O O O O Si O Si O O O O O O O O O O Hf O O O O O O Hf Hf O Hf Hf Hf Hf O Hf O O Hf Hf Hf O O O O O O Hf Hf O O O O O O O Hf O O Hf O O O O O Hf O Hf O O O O O O O Hf O Hf O Hf Hf O O O Hf O Hf Hf Mo Mo O O O Y O O O O O O O Y Mo O O Y O Y O O O O Mo O", "tags": "11100111110010101000110110011010100010101011100001110010100110110111010111121121121111111211121121112122112111212211122121112212122112112111221111111111111111111111111111", "positions_angstrom": [[9.338, 0.848, 13.468], [4.474, 1.386, 12.677], [4.344, 6.968, 10.567], [3.596, 3.694, 6.673], [5.059, 10.08, 8.493], [7.491, 4.697, 12.216], [3.593, 5.731, 11.275], [9.706, 10.246, 12.354], [10.243, 6.472, 13.836], [1.951, 9.263, 12.341], [6.963, 6.134, 8.26], [6.933, 4.547, 8.551], [9.982, 9.466, 10.988], [4.485, 0.013, 5.282], [5.966, 4.589, 12.806], [4.47, 0.942, 7.797], [3.667, 5.808, 12.926], [0.477, 1.61, 7.94], [4.698, 9.013, 7.345], [1.615, 8.083, 7.132], [1.332, 10.32, 17.353], [10.281, 5.814, 9.414], [4.222, 6.594, 6.626], [10.275, 2.106, 13.098], [7.749, 3.749, 10.912], [10.227, 4.294, 7.282], [6.672, 10.283, 8.659], [4.643, 8.479, 11.068], [2.288, 2.902, 12.576], [5.058, 1.201, 6.279], [0.194, 4.181, 11.54], [3.952, 9.093, 5.881], [9.974, 10.496, 9.751], [4.401, 7.62, 5.345], [2.312, 8.982, 5.922], [0.42, 6.954, 7.059], [4.225, 4.381, 10.717], [8.428, 6.353, 7.558], [4.257, 3.126, 9.699], [5.656, 6.439, 7.368], [0.96, 8.784, 11.118], [4.059, 3.789, 8.22], [3.091, 1.615, 11.928], [3.288, 1.978, 10.332], [7.164, 3.24, 9.475], [4.502, 2.638, 5.829], [7.608, 0.792, 7.76], [0.862, 3.185, 7.757], [8.03, 2.126, 8.632], [7.427, 7.58, 10.978], [2.065, 0.376, 12.172], [0.842, 4.9, 10.239], [9.959, 5.845, 7.798], [2.048, 3.235, 6.657], [8.807, 8.378, 10.81], [10.395, 0.1, 8.194], [6.917, 7.109, 9.525], [1.39, 3.783, 9.184], [3.802, 5.15, 6.024], [4.443, 9.588, 9.893], [3.514, 8.75, 12.202], [8.996, 0.065, 7.331], [0.777, 4.18, 14.211], [3.872, 1.532, 17.87], [0.916, 9.347, 7.933], [0.743, 3.32, 12.8], [5.752, 2.514, 9.753], [6.195, 8.488, 11.583], [6.688, 1.162, 6.444], [2.028, 5.819, 10.85], [2.917, 7.122, 7.54], [7.712, 6.264, 11.866], [3.226, 4.766, 15.213], [1.224, 0.775, 21.473], [2.733, 1.331, 19.104], [6.766, 0.245, 25.718], [9.428, 4.739, 15.093], [4.796, 7.875, 20.082], [8.696, 6.021, 24.077], [8.867, 4.38, 18.361], [3.657, 5.313, 20.554], [9.96, 3.981, 23.336], [0.343, 5.45, 16.53], [8.053, 4.194, 20.282], [8.707, 8.338, 19.969], [9.753, 5.277, 20.732], [1.654, 8.252, 17.418], [5.499, 6.156, 21.052], [0.173, 2.364, 22.254], [5.294, 5.821, 24.587], [9.259, 7.587, 21.851], [5.66, 2.288, 22.538], [3.865, 10.222, 21.767], [3.606, 9.412, 24.545], [2.816, 7.499, 20.426], [10.328, 5.9, 22.728], [7.633, 7.599, 23.371], [3.691, 7.346, 22.298], [2.772, 9.006, 19.01], [4.427, 2.985, 18.385], [6.678, 4.822, 25.561], [9.045, 2.466, 20.953], [0.398, 7.522, 23.841], [5.526, 9.864, 24.527], [8.065, 0.963, 19.945], [6.821, 8.208, 21.571], [7.44, 2.688, 23.628], [6.292, 6.078, 22.869], [7.281, 2.691, 18.853], [1.264, 8.616, 21.106], [2.018, 2.484, 23.462], [1.565, 6.773, 18.903], [2.77, 0.556, 23.29], [6.092, 7.892, 24.697], [8.278, 8.664, 13.863], [9.93, 10.399, 16.854], [5.719, 5.929, 15.362], [6.412, 0.277, 22.91], [4.652, 4.108, 23.564], [7.618, 4.229, 16.223], [3.54, 6.553, 25.089], [2.894, 4.021, 22.676], [1.461, 3.568, 21.15], [1.405, 10.279, 19.721], [8.575, 9.278, 23.989], [9.919, 0.813, 23.433], [9.824, 0.309, 14.942], [8.931, 2.408, 25.667], [5.833, 7.936, 17.431], [1.867, 5.647, 23.055], [4.486, 1.299, 24.114], [3.018, 3.405, 19.749], [9.782, 2.903, 16.205], [8.208, 0.937, 24.548], [5.372, 3.232, 14.987], [10.252, 9.351, 22.733], [8.332, 4.064, 24.762], [6.398, 3.973, 21.356], [7.137, 1.558, 16.378], [3.937, 2.665, 21.459], [2.49, 7.68, 23.845], [1.485, 9.611, 23.593], [5.582, 9.705, 20.973], [0.103, 5.41, 18.571], [4.901, 4.789, 14.375], [8.135, 2.739, 17.185], [5.596, 9.841, 15.487], [6.869, 5.868, 19.632], [7.793, 1.218, 13.458], [1.784, 3.414, 16.231], [1.374, 8.582, 13.687], [8.46, 4.326, 13.448], [9.063, 6.994, 18.512], [7.974, 9.52, 16.818], [3.189, 1.762, 16.439], [5.01, 0.307, 17.979], [1.548, 3.938, 18.397], [2.038, 6.542, 14.323], [9.466, 7.836, 14.704], [2.728, 7.545, 16.066], [7.168, 9.612, 19.312], [5.873, 1.208, 14.218], [9.108, 10.125, 21.061], [7.258, 6.138, 17.459], [10.399, 8.428, 16.211], [9.191, 1.275, 18.179], [8.451, 6.603, 15.604], [10.213, 9.335, 18.904], [6.206, 9.598, 17.096], [6.227, 1.159, 20.706]]}, "structure_after_r2SCAN": {"cell_angstrom": [10.5, 10.5, 31.0], "elements": "Si O O Si Si Si Si O O Si Si O Si O O O O O O Si O O Si O O O O Si O Si O Si O O O O O O Si O O O Si O Si O Si Si O Si O Si Si O O Si O O O O O O O Si O Si O O O O O O O O O O Hf O O O O O O Hf Hf O Hf Hf Hf Hf O Hf O O Hf Hf Hf O O O O O O Hf Hf O O O O O O O Hf O O Hf O O O O O Hf O Hf O O O O O O O Hf O Hf O Hf Hf O O O Hf O Hf Hf Mo Mo O O O Y O O O O O O O Y Mo O O Y O Y O O O O Mo O", "tags": "11100111110010101000110110011010100010101011100001110010100110110111010111121121121111111211121121112122112111212211122121112212122112112111221111111111111111111111111111", "positions_angstrom": [[9.327, 0.93, 13.466], [4.452, 1.398, 12.689], [4.246, 6.986, 10.476], [3.596, 3.694, 6.673], [5.059, 10.08, 8.493], [7.594, 4.763, 12.17], [3.566, 5.739, 11.239], [9.651, 10.446, 12.251], [10.449, 6.68, 13.759], [1.866, 9.33, 12.279], [6.963, 6.134, 8.26], [6.933, 4.547, 8.551], [9.885, 9.546, 10.964], [4.485, 0.013, 5.282], [6.053, 4.652, 12.705], [4.47, 0.942, 7.797], [3.733, 5.871, 12.868], [0.477, 1.61, 7.94], [4.698, 9.013, 7.345], [1.615, 8.083, 7.132], [1.477, 10.686, 17.198], [10.27, 5.809, 9.414], [4.222, 6.594, 6.626], [10.35, 2.163, 13.283], [7.826, 3.772, 10.889], [10.227, 4.294, 7.282], [6.672, 10.283, 8.659], [4.555, 8.466, 11.045], [2.3, 2.917, 12.536], [5.058, 1.201, 6.279], [0.158, 4.102, 11.499], [3.952, 9.093, 5.881], [9.973, 10.553, 9.731], [4.401, 7.62, 5.345], [2.312, 8.982, 5.922], [0.42, 6.954, 7.059], [4.216, 4.392, 10.705], [8.428, 6.353, 7.558], [4.281, 3.139, 9.692], [5.656, 6.439, 7.368], [0.823, 8.788, 11.14], [4.059, 3.789, 8.22], [3.1, 1.64, 11.892], [3.317, 1.983, 10.303], [7.191, 3.25, 9.481], [4.502, 2.638, 5.829], [7.608, 0.792, 7.76], [0.862, 3.185, 7.757], [8.03, 2.126, 8.632], [7.363, 7.622, 10.956], [2.049, 0.411, 12.055], [0.815, 4.878, 10.24], [9.959, 5.845, 7.798], [2.048, 3.235, 6.657], [8.664, 8.532, 10.77], [10.395, 0.1, 8.194], [6.87, 7.13, 9.505], [1.39, 3.783, 9.184], [3.802, 5.15, 6.024], [4.421, 9.607, 9.896], [3.381, 8.705, 12.162], [8.996, 0.065, 7.331], [0.911, 4.337, 14.11], [4.105, 1.8, 17.792], [0.916, 9.347, 7.933], [0.772, 3.362, 12.804], [5.778, 2.539, 9.785], [6.088, 8.432, 11.605], [6.688, 1.162, 6.444], [1.984, 5.787, 10.89], [2.917, 7.122, 7.54], [7.793, 6.324, 11.79], [3.391, 4.916, 15.198], [1.412, 1.098, 21.333], [2.911, 1.675, 18.97], [6.995, 0.588, 25.577], [9.596, 5.077, 14.969], [5.019, 8.271, 19.951], [8.925, 6.365, 23.937], [9.102, 4.78, 18.191], [3.92, 5.692, 20.336], [10.189, 4.324, 23.196], [0.67, 5.682, 16.349], [8.325, 4.576, 20.126], [8.858, 8.624, 19.883], [10.053, 5.596, 20.584], [1.941, 8.617, 17.222], [5.766, 6.539, 20.917], [0.403, 2.715, 22.118], [5.523, 6.165, 24.447], [9.479, 7.904, 21.724], [5.89, 2.652, 22.408], [4.08, 10.594, 21.612], [3.836, 9.756, 24.405], [3.062, 7.848, 20.25], [10.562, 6.242, 22.601], [7.862, 7.943, 23.231], [3.919, 7.681, 22.146], [2.983, 9.376, 18.852], [4.677, 3.257, 18.267], [6.908, 5.166, 25.421], [9.279, 2.818, 20.815], [0.628, 7.866, 23.701], [5.755, 10.207, 24.387], [8.304, 1.316, 19.836], [7.031, 8.564, 21.443], [7.669, 3.031, 23.487], [6.518, 6.433, 22.735], [7.521, 3.069, 18.756], [1.486, 8.944, 20.943], [2.247, 2.828, 23.322], [1.848, 7.118, 18.68], [3.0, 0.9, 23.15], [6.321, 8.235, 24.557], [8.445, 8.716, 13.728], [10.048, 10.605, 16.85], [5.877, 6.18, 15.155], [6.641, 0.62, 22.77], [4.881, 4.452, 23.424], [7.791, 4.562, 16.117], [3.769, 6.896, 24.949], [3.121, 4.362, 22.554], [1.72, 3.891, 21.011], [1.589, 10.612, 19.587], [8.804, 9.622, 23.848], [10.148, 1.156, 23.292], [9.847, 0.137, 14.816], [9.16, 2.752, 25.526], [5.986, 8.132, 17.414], [2.096, 5.991, 22.914], [4.716, 1.642, 23.973], [3.278, 3.779, 19.61], [9.94, 3.168, 16.1], [8.437, 1.28, 24.408], [5.564, 3.456, 14.973], [10.482, 9.696, 22.6], [8.562, 4.407, 24.622], [6.641, 4.402, 21.167], [7.307, 1.855, 16.313], [4.186, 3.042, 21.317], [2.719, 8.024, 23.705], [1.714, 9.955, 23.453], [5.804, 10.089, 20.838], [0.383, 5.754, 18.392], [5.046, 4.967, 14.296], [8.297, 3.077, 17.06], [5.668, 10.085, 15.559], [7.262, 6.398, 19.585], [7.799, 1.34, 13.527], [1.929, 3.552, 16.16], [1.231, 8.805, 13.689], [8.591, 4.462, 13.393], [9.404, 7.355, 18.41], [8.102, 9.709, 16.764], [3.521, 1.972, 16.303], [5.196, 0.556, 18.028], [1.776, 4.231, 18.267], [2.163, 6.597, 14.352], [9.831, 8.24, 14.527], [2.962, 7.87, 15.848], [7.35, 9.954, 19.193], [5.844, 1.398, 14.262], [9.285, 10.426, 20.946], [7.618, 6.533, 17.331], [10.615, 8.642, 16.226], [9.377, 1.596, 18.066], [8.802, 6.933, 15.542], [10.351, 9.714, 18.8], [6.358, 9.804, 17.134], [6.472, 1.547, 20.593]]}, "run_times": ["melt and quench of 2 cells with the learned potential PET-MAD, 64 runs (170 atoms): 2,051 to 5,493 s each on 4 vCPUs (AMD EPYC, Intel Xeon).", "r²SCAN relaxation, 128 runs (170 atoms): 131 to 1,350 s each on 16 vCPUs (AMD EPYC, Intel Xeon).", "HSE06 single point, 4 runs (170 atoms): 487 to 845 s each on 16 vCPUs (AMD EPYC, Intel Xeon)."]}